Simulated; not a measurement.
{"material": "amorphous In₆₃Sn₃₇ oxide", "family": "amorphous oxide semiconductors", "design": {"base": "Sn", "second": "In", "second_percent": 63, "third": null, "third_percent": 0, "fourth": null, "fourth_percent": 0}, "nominal_atomic_percent": {"In": 23.46, "O": 62.76, "Sn": 13.78}, "method": "One cell of this glass, which learned potentials quenched from the melt and DFT then relaxed. One cell's values scatter about the glass's. Springs kept the hot anions from pairing. So fast a quench leaves more disorder than a real glass has, and the composition may really crystallise or unmix. VASP then calculated the cells in r²SCAN+rVV10 at one k-point, without spin. A cell counts as relaxed if no force is over 0.15 eV/Å. A learned potential proposes how the ions follow a strain or a field, and directions in which it slides are pinned. That can leave one cell's modulus a fifth too high. The moduli are Voigt's averages, an upper bound. Neighbours are counted within 1.32 times the cation's usual distance to its three nearest anions, and their means are over the cations. The mean bond length averages each kind of bond's median. The formation energy is from the elements' crystals and molecules, whose runs had their own cutoff and k-meshes, with no correction. The electrons' responses are plain r²SCAN's. The spectrum is of independent electrons on a finer mesh, with the empty bands raised by HSE06's shift. Tauc's line is fitted where α is 30,000 to 200,000 per cm, and no gap is given where it ends well below the cells' lowest transitions. The index is at 633 nm, from ε∞ in a finite field, with that spectrum's dispersion.", "check_against_measurements": {"summary": "Against measurements on dense films and bulk glasses of oxides and oxynitrides, this method's mean error, and its root-mean-square error in a change, were: density 1% low and 5% (45 cases); Young's modulus 18% low and 21% (29 cases); index 1% high and 3% (34 cases); dielectric constant κ 3% low and 37% (76 cases); Tauc gap 13% low and 23% (31 cases, and 1 with no value). Over amorphous materials of all sorts, they were 1% high and 2% for 50 bond lengths, and 1% high and 13% for 53 coordination numbers. No formation energy or thermal conductivity was compared.", "properties": {"density": {"bar": "met", "least_change_taken_as_resolved": "12%"}, "Young's modulus": {"bar": "missed, with an error in a change of 21% (23% among films), against a bar of 11% and 64% for predicting no change", "least_change_taken_as_resolved": "26%"}, "refractive index": {"bar": "missed, with an error in a change of 4.1% among films, against a bar of 3.5% and 19% for predicting no change", "least_change_taken_as_resolved": "7%"}, "dielectric constant κ": {"bar": "missed, with an error in a change of 37% (45% among films), against a bar of 15% and 90% for predicting no change", "least_change_taken_as_resolved": "57%"}, "mean bond length": {"bar": "missed, with an error in a change of 2.7% among films, against a bar of 2% and 22% for predicting no change", "least_change_taken_as_resolved": "4%"}, "mean coordination number": {"bar": "missed, with an error in a change of 13% (15% among films), against a bar of 10% and 69% for predicting no change", "least_change_taken_as_resolved": "17%"}}}, "atoms_in_the_cell": {"In": 24, "O": 64, "Sn": 14}, "density_g_per_cm3": 6.718, "youngs_modulus_gpa": 111.679, "mean_coordination": 5.684, "mean_bond_length_angstrom": 2.121, "formation_energy_ev_per_atom": -1.776, "bulk_modulus_gpa": 108.531, "shear_modulus_gpa": 42.032, "failures": [], "structure_from_the_learned_potential": {"cubic_cell_side_angstrom": 11.064, "positions_angstrom": {"In": [[0.923, 5.783, 3.344], [1.042, 7.169, 6.376], [9.592, 7.854, 9.459], [9.219, 4.807, 4.625], [6.507, 7.225, 6.587], [3.53, 8.062, 4.364], [3.861, 2.377, 10.086], [3.601, 4.428, 4.522], [9.005, 4.727, 0.668], [9.477, 2.664, 7.562], [2.93, 5.51, 0.844], [9.688, 8.4, 4.512], [7.662, 10.214, 7.01], [4.734, 1.028, 5.074], [6.786, 3.325, 2.751], [6.167, 1.009, 0.917], [5.814, 9.303, 9.417], [6.396, 6.38, 2.677], [8.105, 0.995, 4.44], [2.035, 10.84, 3.847], [6.385, 9.372, 4.028], [3.644, 5.218, 8.265], [2.693, 2.393, 1.922], [0.258, 2.511, 4.346]], "O": [[2.219, 0.982, 10.232], [9.689, 9.905, 8.358], [1.991, 3.293, 5.365], [5.558, 9.114, 7.27], [7.601, 3.051, 4.766], [5.625, 7.483, 4.583], [6.422, 1.267, 3.012], [2.498, 6.237, 4.631], [7.369, 7.453, 8.698], [8.058, 4.765, 9.684], [6.895, 8.417, 2.168], [10.919, 3.79, 8.968], [10.792, 0.528, 10.616], [8.79, 1.893, 9.387], [0.435, 1.515, 7.958], [7.327, 6.151, 0.75], [4.508, 9.44, 2.963], [8.442, 10.026, 3.614], [8.343, 0.302, 0.884], [8.595, 9.089, 10.763], [2.125, 3.414, 0.047], [5.179, 5.547, 6.89], [9.606, 1.728, 3.313], [5.761, 1.607, 9.859], [2.639, 9.334, 0.735], [9.947, 7.85, 2.413], [4.519, 2.354, 1.029], [5.152, 7.606, 10.441], [7.296, 3.059, 7.572], [1.335, 6.669, 1.56], [10.635, 6.529, 4.882], [5.262, 4.599, 9.671], [3.742, 9.761, 9.178], [6.491, 11.038, 5.405], [7.972, 8.565, 5.782], [4.35, 6.768, 1.849], [10.77, 4.199, 3.254], [7.345, 3.04, 0.703], [2.972, 7.975, 6.524], [10.394, 2.943, 0.609], [1.012, 0.757, 5.515], [5.587, 10.175, 0.303], [10.577, 10.213, 1.839], [10.761, 7.006, 8.036], [7.698, 5.603, 5.856], [10.3, 6.122, 10.627], [4.749, 3.047, 5.701], [3.685, 0.81, 7.042], [1.016, 1.312, 2.525], [2.485, 5.959, 9.943], [9.178, 0.598, 6.36], [7.211, 10.717, 8.918], [3.611, 10.13, 5.177], [8.167, 4.987, 2.776], [10.211, 3.458, 5.89], [0.435, 8.776, 10.538], [2.643, 4.362, 2.62], [1.633, 8.885, 3.362], [3.365, 1.353, 3.616], [0.063, 9.119, 5.788], [2.954, 3.188, 8.396], [1.742, 5.495, 7.462], [5.53, 4.714, 3.689], [1.528, 10.034, 7.972]], "Sn": [[6.552, 6.154, 10.032], [2.154, 2.09, 6.926], [6.426, 4.07, 6.079], [7.063, 3.054, 9.625], [0.764, 8.578, 1.513], [10.245, 1.138, 1.543], [8.921, 11.002, 9.94], [10.978, 10.727, 6.96], [3.514, 9.785, 7.176], [0.611, 5.626, 9.183], [8.671, 9.303, 1.69], [0.608, 2.345, 10.113], [4.585, 8.667, 1.132], [1.914, 10.058, 9.994]]}}, "structure_relaxed_by_dft": {"cubic_cell_side_angstrom": 11.038, "positions_angstrom": {"In": [[0.916, 5.77, 3.314], [1.037, 7.135, 6.352], [9.549, 7.823, 9.427], [9.199, 4.802, 4.611], [6.496, 7.213, 6.574], [3.517, 8.028, 4.356], [3.88, 2.432, 10.059], [3.585, 4.424, 4.516], [8.995, 4.722, 0.689], [9.465, 2.672, 7.538], [2.938, 5.493, 0.823], [9.671, 8.382, 4.497], [7.658, 10.187, 7.004], [4.726, 1.026, 5.071], [6.765, 3.309, 2.748], [6.152, 0.997, 0.916], [5.801, 9.27, 9.402], [6.371, 6.371, 2.683], [8.094, 0.995, 4.442], [2.033, 10.796, 3.821], [6.355, 9.372, 4.018], [3.613, 5.244, 8.239], [2.705, 2.39, 1.915], [0.265, 2.507, 4.312]], "O": [[2.245, 1.004, 10.228], [9.668, 9.874, 8.324], [1.985, 3.288, 5.339], [5.55, 9.091, 7.257], [7.58, 3.041, 4.761], [5.609, 7.469, 4.573], [6.401, 1.24, 3.017], [2.476, 6.223, 4.631], [7.336, 7.435, 8.692], [8.033, 4.757, 9.659], [6.872, 8.402, 2.165], [10.879, 3.79, 8.949], [10.794, 0.512, 10.576], [8.787, 1.874, 9.358], [0.442, 1.521, 7.942], [7.281, 6.127, 0.755], [4.478, 9.437, 2.958], [8.43, 10.01, 3.606], [8.327, 0.296, 0.879], [8.574, 9.058, 10.739], [2.133, 3.442, 0.04], [5.181, 5.54, 6.908], [9.579, 1.726, 3.291], [5.752, 1.594, 9.834], [2.624, 9.341, 0.749], [9.913, 7.815, 2.394], [4.543, 2.386, 1.041], [5.112, 7.572, 10.423], [7.282, 3.052, 7.562], [1.339, 6.649, 1.529], [10.605, 6.51, 4.862], [5.208, 4.572, 9.676], [3.725, 9.718, 9.174], [6.481, 11.017, 5.413], [7.961, 8.543, 5.766], [4.326, 6.759, 1.869], [10.73, 4.19, 3.214], [7.364, 3.021, 0.711], [2.973, 7.923, 6.548], [10.38, 2.931, 0.59], [1.011, 0.75, 5.487], [5.578, 10.143, 0.307], [10.56, 10.182, 1.837], [10.723, 6.99, 8.007], [7.683, 5.593, 5.847], [10.265, 6.109, 10.61], [4.732, 3.042, 5.704], [3.674, 0.804, 7.032], [1.024, 1.302, 2.498], [2.473, 5.996, 9.91], [9.167, 0.606, 6.348], [7.195, 10.692, 8.909], [3.598, 10.088, 5.172], [8.135, 4.989, 2.778], [10.198, 3.45, 5.86], [0.436, 8.748, 10.494], [2.638, 4.358, 2.613], [1.621, 8.834, 3.353], [3.365, 1.341, 3.605], [0.074, 9.095, 5.767], [2.948, 3.199, 8.366], [1.713, 5.452, 7.427], [5.506, 4.7, 3.686], [1.526, 10.025, 7.954]], "Sn": [[6.511, 6.123, 10.012], [2.154, 2.092, 6.905], [6.409, 4.062, 6.076], [7.072, 3.028, 9.615], [0.758, 8.548, 1.495], [10.227, 1.132, 1.527], [8.916, 10.96, 9.913], [10.96, 10.706, 6.932], [3.504, 9.746, 7.171], [0.604, 5.62, 9.16], [8.647, 9.28, 1.687], [0.622, 2.349, 10.08], [4.554, 8.648, 1.131], [1.901, 10.06, 9.978]]}}, "run_times": ["melt and quench on the learned potential PET-MAD-S 1.6 (with VASP's single points, to correct its pressure), 6 runs (102 atoms): 3,323 to 5,258 s each on 16 vCPUs (AMD EPYC, Intel Xeon).", "r²SCAN+rVV10 relaxation in VASP, 6 runs (102 atoms): 1,134 to 2,876 s each on 16 vCPUs (AMD EPYC, Intel Xeon).", "r²SCAN response to a field in VASP, 4 runs (102 atoms): 2,427 to 4,080 s each on 16 vCPUs (AMD EPYC).", "r²SCAN+rVV10 force constants in VASP, 4 runs (102 atoms): 1,032 to 1,417 s each on 16 vCPUs (AMD EPYC).", "r²SCAN+rVV10 elastic constants in VASP, 6 runs (102 atoms): 1,369 to 2,360 s each on 16 vCPUs (AMD EPYC).", "HSE06 levels in VASP, 4 runs (102 atoms): 212 to 385 s each on 16 vCPUs (AMD EPYC, Intel Xeon).", "r²SCAN optical spectrum in VASP, 4 runs (102 atoms): 1,621 to 2,155 s each on 16 vCPUs (AMD EPYC)."]}